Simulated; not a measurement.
{"formula": "TaGa3", "space_group": "Imm2", "property": "electric field gradients and quadrupole couplings", "method": {"name": "r²SCAN", "program": "dft", "known_error": "In our tests on 74 crystals, 83 quadrupole couplings of various elements lay typically 10% from the measured ones, and within 25% four times in five, though small ones can be far off."}, "notes": ["The gradients are for atoms at rest. Vzz is the tensor's principal value of largest size. A coupling is the size of eQVzz/h, for the isotope's tabulated quadrupole moment Q (Stone, IAEA, INDC(NDS)-0833, 2021). A site's number counts its element's sites in the structure's order.", "Spin–orbit coupling is left out, which can move the gradients at and beside Ta. In our tests it moved some heavy elements' by next to nothing, and Bi's in Bi₂Se₃ by over half."], "caution": "Some of these results are doubtful; see the notes after them.", "values": {"sites": {"Ta": {"Vzz_1e21_V_per_m2": -19.2, "asymmetry": 0.41, "isotope": "181Ta", "quadrupole_coupling_size_MHz": 1469, "highest_NQR_line_MHz": 309}, "Ga1": {"Vzz_1e21_V_per_m2": -12.4, "asymmetry": 0.5, "Vzz_axis": "along c", "isotope": "69Ga", "quadrupole_coupling_size_MHz": 51.2, "highest_NQR_line_MHz": 26.6}, "Ga2": {"Vzz_1e21_V_per_m2": -9.99, "asymmetry": 0.28, "Vzz_axis": "towards a neighbouring Ta", "isotope": "69Ga", "quadrupole_coupling_size_MHz": 41.3, "highest_NQR_line_MHz": 20.9}}}, "structure": {"cell": {"a": 2.934, "b": 9.133, "c": 4.839}, "sites": [["Ta", "2a", 0, 0, 0], ["Ga", "2b", 0, 0.5, 0.0142], ["Ga", "4d", 0, 0.2554, 0.6794]], "relaxed_in": "r²SCAN", "starting_structure": "a calculated one from the Alexandria database"}, "ground_state": {"method": "r²SCAN", "program": "dft", "energy_above_hull_meV_per_atom": 102, "magnetic_order": "none"}, "notes_on_the_results": {"notes": ["By Löwdin's projections, Ga1's p orbital along the axis of Vzz holds 0.87 electrons, and the two across it 0.60 each on average; Ga2's p orbital along the axis of Vzz holds 0.81 electrons, and the two across it 0.62 each on average. These counts move charge from anions to cations, so they compare only between sites with like neighbours, and to about 0.03 electron. In our tests such counts followed large changes of a gradient, but not always those of about 10%.", "At Ta, a coarser mesh of k-points may change the gradient by up to a quarter, or by 0.04 × 10²¹ V/m² where it is small.", "The remaining notes are on the crystal's structure and ground state.", "Another structure of this formula, one from the Materials Project in space group I4/mmm, lies 96 meV per atom below the crystal."]}, "run_times": {"this_property": ["r²SCAN single point with electric field gradients, 2 runs (4 atoms): 10 s (6,480 k-points) and 22 s (15,360 k-points) on 16 vCPUs (AMD EPYC).", "r²SCAN single point (4 atoms, 3,456 k-points): 87 s on 4 vCPUs (Intel Xeon).", "Together these used 14 vCPU-minutes."]}}